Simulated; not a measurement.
{"fragment": "CHCCHCHCHC", "formula": "C6H4", "face": "RuAl(110)", "about": "Part of a network of reactions for the thermal atomic layer deposition of RuAl on itself. The slab was cut from the crystal at rev-vdW-DF2's lattice (a = 2.993 Å), and is 6.3 Å thick, with its lowest 50% of atoms held and Al and Ru outermost. In rev-vdW-DF2 its surface energy is 42% above that of the lowest face that was tried, (100), at chemical potentials midway between those of the film's equilibria with its two neighbouring solids. In rev-vdW-DF2's tests of this slab with Cl, CO and an adatom, a finer k-mesh than the energies' moved an energy of adsorption by up to 0.007 eV (0.4%), a wider cell (where the site was the same) by 0.01 eV (0.6%), and more held layers by 0.05 eV (2.7%), where the percentages are of those energies' mean size. The clean slab has no moment in rev-vdW-DF2, but r²SCAN+rVV10 has a magnetic state that is 1 meV an atom lower, which isn't used.", "method": "Plane-wave PAW DFT. rev-vdW-DF2 made the structures and vibrations, from starts that learned potentials proposed, and r²SCAN+rVV10, optB88-vdW and RPBE are single points on those structures. optB88-vdW is close kin to rev-vdW-DF2, so their agreement shows little, and RPBE has no dispersion, so it binds large fragments too weakly. A star marks what is adsorbed. Each fragment is alone in its cell on a clean face, where a film that grows is crowded and rough. Energies are electronic, with no zero-point energy unless they say so. The slab is Al32Ru32, with its lowest 32 atoms held, in a cell of 1.01 nm² by 25 Å, with a dipole correction. Its k-mesh is 2×2 shifted for structures and 3×3 for energies, which are extrapolated from a Gaussian smearing of 0.2 eV. Each energy had a search for lower electronic states. rev-vdW-DF2's also tested for a magnet, and the other methods have spin only where it found one. Free molecules and solids were relaxed in rev-vdW-DF2 too, in cells and meshes of their own, and each method has one cutoff for them and the slab. Atoms count as bonded within 1.22 times the sum of their covalent radii plus 0.1 Å, and hollows of different stacking aren't told apart. Wavenumbers are with the slab held still, so by the reduced mass the stretch of a bond to one of its atoms is too low, by up to about half where that atom is much the lighter.", "search": "The learned potential PET-MAD relaxed 112 starts, which were made by docking it at random sites. It then tried 96 changes to the lowest. Another learned potential relaxed 144 more starts. DFT relaxed 4 of the proposed structures.", "known_errors": ["Against 9 binding energies of H, O and small molecules on Ru, Rh and Ir, derived from measurements, the mean absolute error was 0.33 eV (29% of the mean size) in rev-vdW-DF2, 0.49 (43%) in r²SCAN+rVV10, 0.33 (29%) in optB88-vdW and 0.29 (25%) in RPBE. In rev-vdW-DF2, all of them were too strong. RPBE's error is mostly that of NH₃ and two alkanes, which it binds too weakly or not at all. In rev-vdW-DF2, 7 differences between them of over 0.2 eV (0.61 on average) were 25% off, and 100% had the right sign. So rev-vdW-DF2 missed our pass mark (0.2 eV and 25%, with differences under 50% off and 85% right in sign). Trends between faces are barely tested. No measured case had a halogen, a precursor or a large ligand, or was on Mo or a compound.", "A random 75 early fragments were searched again, about three times as hard and from another seed. In rev-vdW-DF2 that found a state over 0.1 eV lower (3% of a mean formation energy) in 6 of them, by at most 0.8 eV. The larger ones among them had had about 50 to 65 starts on PET-MAD, where later ones have 112."], "first_starts_that_became_something_else_on_PET-MAD": {"cyclo[C(CH)CCHCHCH]*": 5, "cyclo[CCHCCHCHCH]*": 4, "CHCCHCHCCH*": 1}, "formation_energy_eV": {"reaction": "6 CH4(g) → CHCCHCHCHC* + 10 H2(g)", "rev-vdW-DF2": 5.59, "r²SCAN+rVV10": 6.2, "optB88-vdW": 5.67, "RPBE": 7.46, "range": "1.87 eV, 30% of their mean size (0.61 eV without RPBE)", "signs": "agree"}, "in_rev-vdW-DF2": {"bonded": "C to 1 Al and 2 Ru (×3)", "bonds_to_the_slab_Å": {"C1–Ru(s)": [1.95, 1.95], "C1–Al(s)": [2.24], "C8–Al(s)": [2.14], "C8–Ru(s)": [2.23, 2.23], "C9–Al(s)": [2.1], "C9–Ru(s)": [2.12, 2.12]}, "own_bonds_Å": {"C1–C2": 1.4, "C2–C4": 1.4, "C4–C6": 1.39, "C6–C8": 1.44, "C8–C9": 1.42}, "bader_charge_e": -1.92, "bader_charges_e": {"C1": -0.73, "C2": -0.03, "C4": 0.01, "C6": -0.0, "C8": -0.61, "C9": -0.72}, "work_function_eV": {"clean": 4.91, "with_it": 4.36}, "d_band_centre_of_the_bonded_atoms_when_clean_eV": -0.83, "largest_move_of_a_slab_atom_Å": 0.13, "wavenumbers_cm-1": "47 159 163 281 325 338 368 376 461 483 511 567 688 775 783 814 921 933 1042 1094 1187 1234 1274 1360 1441 1480 2973 3006 3025 3067", "poses_and_their_eV_above_it_on_the_structures_mesh": [["C to 1 Al and 2 Ru (×3)", 0.0], ["C to 1 Al and 2 Ru (×3); C to 1 Ru (×2); C to 1 Al and 1 Ru", 0.27], ["C to 1 Al and 2 Ru (×3)", 0.39]], "structure_Å": "C1 0.00 0.00 1.25; C2 0.12 -0.09 2.65; H3 -0.64 0.44 3.24; C4 1.11 -0.79 3.36; H5 1.02 -0.73 4.45; C6 2.18 -1.55 2.90; H7 2.80 -1.99 3.69; C8 2.64 -1.86 1.57; C9 3.79 -2.68 1.40; H10 4.32 -3.06 2.28; Al(s) 1.49 -1.06 -0.04; Ru(s) 0.60 1.40 0.04; Ru(s) -1.12 -1.03 0.04; Ru(s) 4.09 -1.03 0.10; Ru(s) 2.34 -3.52 0.10; Al(s) 5.02 -3.55 -0.07"}, "run_times": ["a search for a fragment's poses with the learned potential PET-MAD (74 atoms): 592 s on 16 vCPUs (Intel Xeon).", "relaxations with a learned potential, and not DFT (74 atoms): 27 s on one shared H100.", "rev-vdW-DF2 relaxation of a slab, 5 runs (64 to 74 atoms): 22 to 149 s each on 16 vCPUs (AMD EPYC, Intel Xeon).", "rev-vdW-DF2 single point on a slab, with a search for lower electronic states, 3 runs (64 to 74 atoms): 15 to 615 s each on 16 vCPUs (AMD EPYC, Intel Xeon).", "r²SCAN+rVV10 single point on a slab, with a search for lower electronic states, 2 runs (64 to 74 atoms): 121 to 202 s each on 16 vCPUs (AMD EPYC, Intel Xeon).", "optB88-vdW single point on a slab, with a search for lower electronic states, 2 runs (64 to 74 atoms): 29 to 52 s each on 16 vCPUs (AMD EPYC, Intel Xeon).", "RPBE single point on a slab, with a search for lower electronic states, 2 runs (64 to 74 atoms): 24 to 36 s each on 16 vCPUs (AMD EPYC).", "rev-vdW-DF2 force constants of an adsorbate by finite differences in the DFT code, 2 runs (74 atoms): 405 to 572 s each on 16 vCPUs (AMD EPYC, Intel Xeon)."]}